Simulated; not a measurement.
{"formula": "RbPbPS4", "space_group": "Pnma", "property": "electric field gradients and quadrupole couplings", "method": {"name": "r²SCAN+rVV10", "program": "dft", "known_error": "In our tests on 74 crystals, 83 quadrupole couplings of various elements lay typically 10% from the measured ones, and within 25% four times in five, though small ones can be far off."}, "notes": ["The gradients are for atoms at rest. Vzz is the tensor's principal value of largest size. A coupling is the size of eQVzz/h, for the isotope's tabulated quadrupole moment Q (Stone, IAEA, INDC(NDS)-0833, 2021). A site's number counts its element's sites in the structure's order.", "Spin–orbit coupling is left out, which can move the gradients at and beside Pb. In our tests it moved some heavy elements' by next to nothing, and Bi's in Bi₂Se₃ by over half.", "We haven't compared a gradient at Pb with measurement, so the known error doesn't cover it.", "The remaining notes are on the crystal's structure and ground state.", "A measured crystal that otherwise matches it is reported with a distortion to a lower symmetry, which the calculated one lacks.", "The gap in r²SCAN+rVV10 is typically 20 to 30% too narrow, by our tests.", "With spin–orbit coupling a gap in r²SCAN+rVV10 is usually too narrow, so it needn't be nearer the real one than the gap without."], "structure": {"cell": {"a": 17.125, "b": 6.675, "c": 6.47}, "sites": [["Rb", "4c", 0.2092, 0.25, 0.0036], ["Pb", "4c", 0.4799, 0.25, 0.7859], ["P", "4c", 0.4038, 0.25, 0.2797], ["S", "4c", 0.0211, 0.25, 0.1503], ["S", "4c", 0.3358, 0.25, 0.5377], ["S", "8d", 0.1195, 0.5037, 0.6021]], "relaxed_in": "r²SCAN+rVV10", "starting_structure": "a calculated one from the Materials Project"}, "values": {"sites": {"Rb": {"Vzz_1e21_V_per_m2": 4.11, "asymmetry": 0.45, "Vzz_axis": "towards a neighbouring S", "isotope": "87Rb", "quadrupole_coupling_size_MHz": 13.3, "highest_NQR_line_MHz": 6.86}, "Pb": {"Vzz_1e21_V_per_m2": 15.3, "asymmetry": 0.43}, "P": {"Vzz_1e21_V_per_m2": 0.76, "asymmetry": 0.52}, "S1": {"Vzz_1e21_V_per_m2": 16.3, "asymmetry": 0.24, "isotope": "33S", "quadrupole_coupling_size_MHz": 27.3, "highest_NQR_line_MHz": 13.8}, "S2": {"Vzz_1e21_V_per_m2": 17.7, "asymmetry": 0.31, "isotope": "33S", "quadrupole_coupling_size_MHz": 29.6, "highest_NQR_line_MHz": 15.0}, "S3": {"Vzz_1e21_V_per_m2": 16.7, "asymmetry": 0.04, "isotope": "33S", "quadrupole_coupling_size_MHz": 28.1, "highest_NQR_line_MHz": 14.1}}}, "ground_state": {"method": "r²SCAN+rVV10", "program": "dft", "energy_above_hull_meV_per_atom": 0, "magnetic_order": "none"}, "run_times": {"this_property": ["r²SCAN+rVV10 single point with electric field gradients (28 atoms, 60 k-points): 16 s on 16 vCPUs (AMD EPYC)."]}}